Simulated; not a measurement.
{"formula": "La3Ni4P4O2", "space_group": "I4/mmm", "property": "orbital make-up of the electronic states", "method": {"name": "r²SCAN, with Löwdin's projections of the states", "program": "our DFT code", "known_error": "In our tests on 61 crystals, our DFT code and VASP agreed within 0.05 eV on a centre and 1 point on a share nine times in ten, but another choice of orbitals often changes a share by 10 to 60% of itself, and typically moves a centre by 0.1 eV, or by 0.3 for an early metal's d and 0.7 for a metal's p."}, "notes": ["Our DFT code projects the states on free atoms' orbitals, made orthogonal by Löwdin's method, and our own script averages over energy, so counts and shares are approximate.", "A shell's centre is the mean energy of the middle 80% of its filled states, over all its element's atoms, and its marks are the means around their 10% and 90% points. Its count includes its share of the bonds, so a formally empty shell has one too.", "What a shell has below the lowest energy that is counted, as in the 2s bands of N, O and F, is left out, so its count can be short.", "Energies are from the Fermi level, and states are counted down to −12 eV. A shell may have gaps between its marks, so its centre is a mean and needn't be a level. Weight in a distant band can pull a mark far out, and the centre too.", "Densities of states are of both spins, and are converged to about 5%, except beside narrow peaks and in dips. Those at the Fermi level are averaged over about 0.1 eV, so beside a steep edge they take in its tail.", "The rest of the states lies in shells that aren't named, such as most elements' outer s, or in no orbital, as between the atoms. Most metals' empty p shells aren't projected on, so their neighbours' counts and shares take in part of that weight.", "The d shell of La is wide enough to take in part of the neighbours' states, so its weight in the filled states and at the Fermi level can be too high.", "The f shell of La is empty in the free atom, so its count is mixed in from other states, and its weight in the filled states and at the Fermi level depends much on the projection."], "structure": {"cell": {"a": 3.963, "c": 27.062}, "sites": [["La", "2a", 0, 0, 0], ["La", "4e", 0, 0, 0.297], ["Ni", "8g", 0, 0.5, 0.0951], ["P", "4e", 0, 0, 0.1338], ["P", "4e", 0, 0, 0.4451], ["O", "4d", 0, 0.5, 0.25]], "relaxed_in": "r²SCAN", "starting_structure": "a calculated one from the Open Quantum Materials Database"}, "values": {"filled_shells": {"La 5d": {"electrons_per_atom": 1.7, "centre_eV": -3.44, "lower_mark_eV": -7.5, "upper_mark_eV": -0.4}, "La 4f": {"electrons_per_atom": 0.2, "centre_eV": -2.87, "lower_mark_eV": -4.8, "upper_mark_eV": -0.5}, "Ni 3d": {"electrons_per_atom": 8.9, "centre_eV": -2.37, "lower_mark_eV": -4.4, "upper_mark_eV": -0.7}, "P 3p": {"electrons_per_atom": 3.7, "centre_eV": -4.08, "lower_mark_eV": -5.9, "upper_mark_eV": -0.9}, "O 2p": {"electrons_per_atom": 4.6, "centre_eV": -3.72, "lower_mark_eV": -4.6, "upper_mark_eV": -2.7}}, "states_at_the_fermi_level_per_eV_per_atom": 0.39, "mean_states_per_eV_per_atom_in_ranges_from_the_fermi_level": {"−1.5 to 0 eV": 0.58, "−0.3 to 0 eV": 0.55, "0 to 0.3 eV": 0.37, "0 to 1.5 eV": 0.31}, "shares_at_the_fermi_level_percent": {"Ni 3d": 45, "P 3p": 28, "La 5d": 16, "La 4f": 3, "O 2p": 1, "the rest": 7}, "states_at_the_fermi_level_per_eV_per_atom_of_its_element": {"La 5d": 0.27, "La 4f": 0.053, "Ni 3d": 0.57, "P 3p": 0.36, "O 2p": 0.023}}, "ground_state": {"method": "r²SCAN", "program": "our DFT code", "energy_above_hull_meV_per_atom": 11, "magnetic_order": "none"}, "notes_on_the_results": {"notes": ["Within 1.5 eV of the Fermi level the density of states, per eV and atom and averaged over about 0.1 eV, is highest (1.04) at −0.80 eV. It stays above half of that from −0.93 to −0.12 eV. Within 1.5 eV of the Fermi level it is lowest (0.18) at +1.40 eV."]}, "run_times": {"this_property": ["Our DFT code, r²SCAN single point with density of states (13 atoms, 9×9×9 k-mesh, 17×17×17 k-mesh for the density of states): 47 s on 16 vCPUs (AMD EPYC)."]}}